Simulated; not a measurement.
{"formula": "BaSr2Zn4", "space_group": "Immm", "property": "plasma frequency and Fermi velocity", "method": {"name": "r²SCAN", "program": "The DFT code and BoltzTraP2 26.3.1", "known_error": "In our tests on 28 metals, its plasma frequencies missed the measured ones by 13% in the median and were mostly too high, most of all in the magnets Fe and FeSn, at 1.7 and 2.6 times the measured."}, "notes": ["BoltzTraP2 interpolated the bands from 433 irreducible k-points. The sums over the Fermi surface are at 300 K, without spin–orbit coupling. The plasma frequency is Drude's, unscreened. All electrons are taken to have one mean free path λ, which isn't calculated. Correlations that make electrons heavier are left out."], "structure": {"cell": {"a": 4.557, "b": 4.603, "c": 20.099}, "sites": [["Ba", "2a", 0, 0, 0], ["Sr", "4j", 0.5, 0, 0.3152], ["Zn", "4i", 0, 0, 0.4329], ["Zn", "4j", 0.5, 0, 0.133]], "relaxed_in": "r²SCAN", "starting_structure": "a calculated one from the Alexandria database"}, "values": {"plasma_frequency_eV": 3.59, "rms_fermi_velocity_1e5_m_per_s": 4.29, "resistivity_times_mean_free_path_1e-16_ohm_m2": 19.3, "lowest_plasma_frequency_eV": 3.3, "highest_plasma_frequency_eV": 3.81, "resistivity_times_mean_free_path_along_best_axis_1e-16_ohm_m2": 16.3, "resistivity_times_mean_free_path_along_worst_axis_1e-16_ohm_m2": 23.3}, "ground_state": {"method": "r²SCAN", "program": "dft", "energy_above_hull_meV_per_atom": 24, "magnetic_order": "none"}, "notes_on_the_results": {"notes": ["The plasma frequency is 3.81 eV along b, 3.65 along a and 3.30 along c, with a root mean square of 3.59. On their own k-mesh, these sums have 0.81 states per eV and atom at the Fermi level.", "The resistivity times λ is 16.3 × 10⁻¹⁶ Ω m² along a, 19.7 along b and 23.3 along c, with a harmonic mean of 19.3."]}, "run_times": {"this_property": ["r²SCAN single point with band energies (7 atoms, 200 k-points, bands at 73 k-points): 20 s on 4 vCPUs (AMD EPYC).", "r²SCAN single point with band energies, 4 runs (7 atoms, 200 k-points): from 12 s (bands at 433 k-points) to 19 s (bands at 320 k-points) on 16 vCPUs (AMD EPYC), summing to 62 s.", "BoltzTraP2, band interpolation and Boltzmann transport, 3 runs (7 atoms, 7 bands): from 6 s (433 irreducible k-points) to 7 s (192 irreducible k-points) on 4 vCPUs (AMD EPYC), summing to 20 s.", "Together these used 19 vCPU-minutes."]}}